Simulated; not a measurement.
{"formula": "MgRuSbO6", "space_group": "P4_2nm", "property": "Mössbauer parameters", "of": {"nucleus": "99Ru"}, "method": {"name": "r²SCAN", "program": "dft", "known_error": "In our tests its isomer shifts missed 11 measured ones by 0.06 mm/s on average, of a range of 1.9."}, "notes": ["The parameters are for atoms at rest. Velocities are for the γ ray of 89.4 keV. The coupling is eQVzz, for the excited level's tabulated quadrupole moment Q of +231 mb (Stone, IAEA, INDC(NDS)-0833, 2021).", "The hyperfine field rests on the calculated magnetic order, leaves out its orbital and dipolar parts, which can be as large, and isn't given as a value. In our tests on two oxides, with parallel spins, it was 0.9 and 2.9 times the measured one.", "The isomer shift is against Ru metal, from the density at the nucleus by a straight line that is fitted to the measured shifts of 11 sites. Four of those are complex ions, which we calculated in salts of our own choice. We haven't compared this nucleus's calculated couplings with measured ones.", "Spin–orbit coupling is left out, which can move the gradients at and beside Sb. In our tests it moved some heavy elements' by next to nothing, and Bi's in Bi₂Se₃ by over half.", "The gradients are those of the magnetic state, whose order, uneven filling of the orbitals or slight distortion can give a site a gradient or an asymmetry that the structure's symmetry forbids.", "The gradient at Ru depends on how its open d shell is filled, which spin–orbit coupling, left out here, can change. In our tests on four salts of Fe with nearly degenerate d orbitals, the splittings were mostly 1.6 to 3 times too large.", "The remaining notes are on the crystal's structure and ground state.", "The magnetic orders were compared without spin–orbit coupling, which is strong on Ru, and can change which is lowest.", "r²SCAN can choose the wrong magnetic order, or give one to a crystal that really has none."], "caution": "The crystal's structure or ground state is in some doubt; see the notes after the results.", "structure": {"cell": {"a": 4.647, "c": 9.152}, "sites": [["Mg", "2a", 0, 0, 0], ["Ru", "2a", 0, 0, 0.3308], ["Sb", "2a", 0, 0, 0.6684], ["O", "4c", 0.1878, 0.1878, 0.4971], ["O", "4c", 0.1969, 0.1969, 0.1738], ["O", "4c", 0.2012, 0.2012, 0.8288]], "relaxed_in": "r²SCAN", "starting_structure": "a calculated one from the Alexandria database"}, "values": {"sites": {"Ru": {"isomer_shift_mm_per_s": 0.05, "quadrupole_coupling_mm_per_s": 0.16, "Vzz_1e21_V_per_m2": 2.1, "asymmetry": 0.28, "Vzz_axis": "at right angles to c", "contact_hyperfine_field_T": null}}}, "ground_state": {"method": "r²SCAN", "program": "dft", "energy_above_hull_meV_per_atom": 40, "magnetic_order": "antiferromagnetic"}, "notes_on_the_results": {"notes": ["At Ru the calculation gives a contact hyperfine field of size 48.1 T.", "By Löwdin's projections, Ru's d orbitals hold 5.87 electrons, and dxy + dx²−y² − (dxz + dyz)/2 − dz² is −0.01, with z along the axis of Vzz. These counts move charge from anions to cations, so they compare only between sites with like neighbours, and to about 0.03 electron. A positive imbalance makes Vzz more positive, but uneven p orbitals, which aren't counted, often outweigh it.", "The remaining notes are on the crystal's structure and ground state.", "Without a U, the gap in r²SCAN of a compound with moments on an open d shell can be several times too narrow."]}, "run_times": {"this_property": ["r²SCAN single point with electric field gradients (36 atoms, 100 k-points, spin-polarised): 24 s on 16 vCPUs (AMD EPYC).", "r²SCAN single point (36 atoms, 100 k-points, spin-polarised): 36 s on 16 vCPUs (AMD EPYC).", "Together these used 16 vCPU-minutes."]}}